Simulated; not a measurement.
{"formula": "CrPd5Au6", "space_group": "Immm", "property": "Bader charges", "method": {"name": "r²SCAN, with Bader's analysis of the density", "program": "our DFT code", "known_error": "In our tests on over 100 crystals, our DFT code's and VASP's mean charges of an element differed by 0.01 e in the median, and by about 0.3 e at most, in perchlorates, where our DFT code's match a calculation with all the electrons."}, "notes": ["Sites are numbered by element in the order of the structure's list, and are given only where an element's atoms differ by 0.05 e or more.", "A Bader charge is not an oxidation state: in a salt it's usually smaller, and in an alloy it also counts how the atoms share the space.", "Our own script averages the atoms' charges, and gives any maximum of the density on a bond between two like atoms of a non-metal or metalloid to those atoms.", "Electrons between the atoms, as in an electride, count as an atom's unless the density has a maximum there.", "The values leave out spin–orbit coupling.", "The remaining notes are on the crystal's structure and ground state.", "r²SCAN puts the magnetic metals Cr, Fe and Co too low in energy beside many of their compounds, so one that has been made can seem unstable, most of all where that element is among its competing phases.", "r²SCAN can give a metal moments that are too large, or that the real one lacks, and can choose the wrong order."], "structure": {"cell": {"a": 4.038, "b": 7.922, "c": 12.128}, "sites": [["Cr", "2a", 0, 0, 0], ["Pd", "2d", 0.5, 0, 0.5], ["Pd", "4i", 0, 0, 0.3322], ["Pd", "4j", 0.5, 0, 0.162], ["Au", "4h", 0, 0.2486, 0.5], ["Au", "8l", 0, 0.2506, 0.1667]], "relaxed_in": "r²SCAN", "starting_structure": "a calculated one from the Alexandria database"}, "values": {"mean_charges_e": {"Cr": 1.05, "Pd": 0.01, "Au": -0.18}, "charges_of_unlike_sites_e": {"Pd1": 0.05, "Pd2": 0.05, "Pd3": -0.07, "Au1": -0.22, "Au2": -0.16}, "mean_basin_volumes_Å3": {"Cr": 10.9, "Pd": 15.4, "Au": 17.7}}, "ground_state": {"method": "r²SCAN", "program": "our DFT code", "energy_above_hull_meV_per_atom": 11, "magnetic_order": "antiferromagnetic"}, "run_times": {"this_property": ["Our DFT code, r²SCAN single point with Bader charges (24 atoms, 240 k-points, spin-polarised): 92 s on 16 vCPUs (AMD EPYC)."]}}